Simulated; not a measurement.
{"series": "Planar faults in Ru (hcp)", "what_changes": "the fault", "about": "These values are gathered from the members' own records, and the series may have further members that aren't given here. A pair of members is compared in the methods that have both. The methods disagree on it if two put it in opposite orders, each by more than any stated margin, and it's otherwise too close to tell if one is within that margin. Signs are counted likewise. A percentage is null where the mean size is within the margin. Agreement between methods doesn't show that they're right.", "quantities": [{"quantity": "the specific resistance at 300 K, in fΩ m²", "methods_and_checks": ["Plane-wave DFT, of a sharp fault that r²SCAN relaxed. A resistance is from the Landauer transmission, and leaves out the perfect crystals' ballistic one. This method missed its lab check. Aluminium's coherent twin resisted 9 times as much as in its one measurement, in each of two programs. Stacking faults in Al and Au differed from uncertain measurements by a factor of 1.5 on average. These energies haven't been compared with measurements."], "members": [{"member": "I1 stacking fault on (0 0 0 1), with the vector 1/6[2 0 -2 3]", "r²SCAN": 0.208, "PBEsol": 0.212, "LAK": 0.207}, {"member": "I2 stacking fault on (0 0 0 1), with the vector 1/3[1 0 -1 0]", "r²SCAN": 0.233, "PBEsol": 0.234, "LAK": 0.235}], "agreement": {"margin": 0.007, "all methods": {"on_each_member's_sign": {"agree": 2, "disagree": 0}, "on_each_pair's_order": {"agree": 1, "disagree": 0}}, "PBEsol against r²SCAN": {"on_each_member's_sign": {"agree": 2, "disagree": 0}, "on_each_pair's_order": {"agree": 1, "disagree": 0}, "mean_difference": 0.0025, "mean_absolute_difference_as_percent_of_the_mean_size": 1.1, "mean_absolute_difference_in_changes_between_members_as_percent_of_their_mean_size": 12.0}, "LAK against r²SCAN": {"on_each_member's_sign": {"agree": 2, "disagree": 0}, "on_each_pair's_order": {"agree": 1, "disagree": 0}, "mean_difference": 0.0005, "mean_absolute_difference_as_percent_of_the_mean_size": 0.7, "mean_absolute_difference_in_changes_between_members_as_percent_of_their_mean_size": 12.0}}}, {"quantity": "the energy, in J/m²", "methods_and_checks": ["Plane-wave DFT, of a sharp fault that r²SCAN relaxed. A resistance is from the Landauer transmission, and leaves out the perfect crystals' ballistic one. This method missed its lab check. Aluminium's coherent twin resisted 9 times as much as in its one measurement, in each of two programs. Stacking faults in Al and Au differed from uncertain measurements by a factor of 1.5 on average. These energies haven't been compared with measurements."], "members": [{"member": "I1 stacking fault on (0 0 0 1), with the vector 1/6[2 0 -2 3]", "r²SCAN": 0.363, "PBEsol": 0.357, "RPBE": 0.319}, {"member": "I2 stacking fault on (0 0 0 1), with the vector 1/3[1 0 -1 0]", "r²SCAN": 0.675, "PBEsol": 0.664, "RPBE": 0.593}], "agreement": {"margin": 0.02, "all methods": {"on_each_member's_sign": {"agree": 2, "disagree": 0}, "on_each_pair's_order": {"agree": 1, "disagree": 0}}, "PBEsol against r²SCAN": {"on_each_member's_sign": {"agree": 2, "disagree": 0}, "on_each_pair's_order": {"agree": 1, "disagree": 0}, "mean_difference": -0.0085, "mean_absolute_difference_as_percent_of_the_mean_size": 1.6, "mean_absolute_difference_in_changes_between_members_as_percent_of_their_mean_size": 1.6}, "RPBE against r²SCAN": {"on_each_member's_sign": {"agree": 2, "disagree": 0}, "on_each_pair's_order": {"agree": 1, "disagree": 0}, "mean_difference": -0.063, "mean_absolute_difference_as_percent_of_the_mean_size": 12.1, "mean_absolute_difference_in_changes_between_members_as_percent_of_their_mean_size": 12.2}}}]}